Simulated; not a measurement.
{"formula": "V3NiIr2", "space_group": "Cmmm", "property": "magnetocrystalline anisotropy and orbital moments", "method": {"name": "r²SCAN with spin–orbit coupling, in the projected form, by second variation, summed by tetrahedra", "program": "dft", "known_error": "On 20 ferromagnetic metals in our tests, given their measured structures and orders, it had the measured easy direction for 16 and the anisotropy constant within a factor of two for 10, but another order can reverse its sign. r²SCAN has no unique form for spins that can tilt. On 60 random magnets with small cells, in the DFT code but with smearing, older PAW data and coarser k-meshes, the spin–orbit part in its multicollinear form, which we trust less, differed from the projected form's by a median of 21%, and had the other sign for 6. In the projected form, second variation came within 10% of self-consistent runs for 56 of the 58 of those that had both."}, "notes": ["With so heavy an element, second variation can be a third off a self-consistent result.", "The anisotropy is for 0 K, and includes the dipolar energy. We haven't tested the orbital moments against measurements."], "caution": "The crystal's structure or ground state is in some doubt; see the notes after the results.", "values": {"anisotropy_constant_MJ_per_m3": 0.22, "anisotropy_energy_meV_per_magnetic_atom": 0.053, "easy_axis": "b", "hard_axis": "a", "direction_is_clear_of_the_k_point_error": true, "orbital_moments_μB": {"spins along b": {"V2": -0.007}, "spins along c": {"V2": 0.004}}}, "structure": {"cell": {"a": 3.776, "b": 11.245, "c": 3.679}, "sites": [["V", "2a", 0, 0, 0], ["V", "4i", 0, 0.3373, 0], ["Ni", "2c", 0.5, 0, 0.5], ["Ir", "4j", 0, 0.1616, 0.5]], "relaxed_in": "r²SCAN", "starting_structure": "a calculated one from the Alexandria database"}, "ground_state": {"method": "r²SCAN", "program": "dft", "energy_above_hull_meV_per_atom": 48, "magnetic_order": "antiferromagnetic", "kind_of_order_is_decided_in_this_method": false}, "notes_on_the_results": {"notes": ["In the calculated order, spins are opposed in all of the V2–V2 pairs at 2.72 Å and in all at 3.66 Å. An element's sites are numbered as they come in the structure. The real crystal's pattern can be another.", "Spin–orbit coupling is added to the collinear state by second variation. In r²SCAN the spin moments within atomic spheres are V2 ±0.64 μB.", "The easiest direction is b. Spins along c cost 0.053 meV per magnetic atom more, and along a, the hardest, 0.132. The barrier between the first two is K = 0.217 MJ/m³, to within about 0.107 from the k-points and how they are summed.", "In meV per magnetic atom, the energy along c less that along b is made of +0.046 from spin–orbit coupling in second variation with smearing, +0.010 from removing the smearing and −0.003 from the dipolar fields between the atoms (without a sample's shape). Half the change in each element's spin–orbit energy is V −0.003, Ni +0.002, Ir +0.035. That splits what two elements cause together equally between them, and would add up to the first part if second order were exact.", "Orbital moments are means over a site's atoms, projected on orthogonalised (Löwdin) atomic orbitals, in second variation, and positive where parallel to the atom's spin.", "The dipolar part is summed over the spin density of the run without spin–orbit coupling. It leaves out each atom's field on itself, taking an atom to be all the points that lie nearest to it.", "In its projected form, r²SCAN sees the spin density only along the direction that is being tested, so a tilt of the spins away from that direction has no exchange field.", "The finest k-mesh has 16,200 points. The directions' energies are summed on it by tetrahedra, which have no smearing but converge more slowly with the k-mesh. The density, the spin and orbital moments and the elements' shares have a Gaussian smearing of 0.1 eV. The PAW data and the cutoff, of 627 eV, are the defaults of the DFT code.", "The remaining notes are on the crystal's structure and ground state.", "DFT often gives a metal weak moments that the real one lacks, so this one's may not be real."]}, "run_times": {"this_property": ["r²SCAN single point (6 atoms, 600 k-points, spin-polarised): 44 s on 4 vCPUs (Intel Xeon).", "NumPy and SciPy, dipolar sum over the spin density: 3 s on 4 vCPUs (Intel Xeon).", "r²SCAN single point with force-theorem magnetic anisotropy, continued from the converged state, 2 runs (6 atoms, 600 k-points, spin-polarised): 6.8 min (4,800-point k-mesh for the non-self-consistent bands) and 19 min (16,200-point k-mesh for the non-self-consistent bands) on 4 vCPUs (Intel Xeon).", "Together these used 1.8 vCPU-hours."]}}